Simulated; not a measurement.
{"formula": "Y2WCoSi2C", "space_group": "Cm", "property": "orbital make-up of the electronic states", "method": {"name": "r²SCAN, with Löwdin's projections of the states", "program": "our DFT code", "known_error": "In our tests on 61 crystals, our DFT code and VASP agreed within 0.05 eV on a centre and 1 point on a share nine times in ten, but another choice of orbitals often changes a share by 10 to 60% of itself, and typically moves a centre by 0.1 eV, or by 0.3 for an early metal's d and 0.7 for a metal's p."}, "notes": ["Our DFT code projects the states on free atoms' orbitals, made orthogonal by Löwdin's method, and our own script averages over energy, so counts and shares are approximate.", "A shell's centre is the mean energy of the middle 80% of its filled states, over all its element's atoms, and its marks are the means around their 10% and 90% points. Its count includes its share of the bonds, so a formally empty shell has one too.", "Energies are from the Fermi level, and states are counted down to −12 eV, or −17 for Y 4d, W 5d, Si 3p and C 2p. A shell may have gaps between its marks, so its centre is a mean and needn't be a level. Weight in a distant band can pull a mark far out, and the centre too.", "Densities of states are of both spins, and are converged to about 5%, except beside narrow peaks and in dips. Those at the Fermi level are averaged over about 0.1 eV, so beside a steep edge they take in its tail.", "The rest of the states lies in shells that aren't named, such as most elements' outer s, or in no orbital, as between the atoms. Most metals' empty p shells aren't projected on, so their neighbours' counts and shares take in part of that weight.", "The d shell of Y is wide enough to take in part of the neighbours' states, so its weight in the filled states and at the Fermi level can be too high.", "These states are calculated without spin–orbit coupling, which would split W 5d.", "The remaining notes are on the crystal's structure and ground state.", "r²SCAN puts the magnetic metals Cr, Fe and Co too low in energy beside many of their compounds, so one that has been made can seem unstable, most of all where that element is among its competing phases."], "structure": {"cell": {"a": 10.877, "b": 3.883, "c": 6.954, "beta": 128.02}, "sites": [["Y", "2a", 0, 0, 0], ["Y", "2a", 0.1362, 0, 0.5947], ["W", "2a", 0.369, 0, 0.2088], ["Co", "2a", 0.7722, 0, 0.3838], ["Si", "2a", 0.4068, 0, 0.597], ["Si", "2a", 0.7011, 0, 0.9799], ["C", "2a", 0.577, 0, 0.3041]], "relaxed_in": "r²SCAN", "starting_structure": "a calculated one from the Open Quantum Materials Database"}, "values": {"filled_shells": {"Y 4d": {"electrons_per_atom": 2.1, "centre_eV": null, "lower_mark_eV": null, "upper_mark_eV": -0.5}, "W 5d": {"electrons_per_atom": 5.1, "centre_eV": -3.0, "lower_mark_eV": -6.3, "upper_mark_eV": -0.8}, "Co 3d": {"electrons_per_atom": 7.9, "centre_eV": -2.14, "lower_mark_eV": -4.2, "upper_mark_eV": -0.7}, "Si 3p": {"electrons_per_atom": 3.0, "centre_eV": -3.39, "lower_mark_eV": -5.9, "upper_mark_eV": -1.5}, "C 2p": {"electrons_per_atom": 3.2, "centre_eV": -3.94, "lower_mark_eV": -5.2, "upper_mark_eV": -1.9}}, "states_at_the_fermi_level_per_eV_per_atom": 0.59, "mean_states_per_eV_per_atom_in_ranges_from_the_fermi_level": {"−1.5 to 0 eV": 0.58, "−0.3 to 0 eV": 0.48, "0 to 0.3 eV": 0.44, "0 to 1.5 eV": 0.49}, "shares_at_the_fermi_level_percent": {"Y 4d": 33, "W 5d": 23, "Co 3d": 22, "Si 3p": 9, "C 2p": 4, "the rest": 9}, "states_at_the_fermi_level_per_eV_per_atom_of_its_element": {"Y 4d": 0.67, "W 5d": 0.95, "Co 3d": 0.92, "Si 3p": 0.19, "C 2p": 0.17}}, "ground_state": {"method": "r²SCAN", "program": "our DFT code", "energy_above_hull_meV_per_atom": 75, "magnetic_order": "none"}, "notes_on_the_results": {"notes": ["Part of Y 4d lies far down, among the s bands, which pull its lower mark down to −8.4 eV, and can pull its centre too, which comes out at −2.93 eV, so neither is given as a value.", "Within 1.5 eV of the Fermi level the density of states, per eV and atom and averaged over about 0.1 eV, is highest (1.04) at −1.20 eV. Within 1.5 eV of the Fermi level it is lowest (0.27) at −0.65 eV."]}, "run_times": {"this_property": ["Our DFT code, r²SCAN single point with density of states (7 atoms, 11×11×11 k-mesh, 19×19×19 k-mesh for the density of states): 75 s on 16 vCPUs (Intel Xeon)."]}}